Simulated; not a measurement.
{"formula": "Sr3Mg2P4", "space_group": "C2/m", "property": "Bader charges", "method": {"name": "r²SCAN, with Bader's analysis of the density", "program": "our DFT code", "known_error": "In our tests on over 100 crystals, our DFT code's and VASP's mean charges of an element differed by 0.01 e in the median, and by about 0.3 e at most, in perchlorates, where our DFT code's match a calculation with all the electrons."}, "notes": ["Sites are numbered by element in the order of the structure's list, and are given only where an element's atoms differ by 0.05 e or more.", "A Bader charge is not an oxidation state: in a salt it's usually smaller, and in an alloy it also counts how the atoms share the space.", "Our own script averages the atoms' charges, and gives any maximum of the density on a bond between two like atoms of a non-metal or metalloid to those atoms."], "caution": "The crystal's structure or ground state is in some doubt; see the notes after the results.", "values": {"mean_charges_e": {"Sr": 1.44, "Mg": 1.59, "P": -1.87}, "charges_of_unlike_sites_e": {"P1": -2.27, "P2": -1.47}, "mean_basin_volumes_Å3": {"Sr": 19.6, "Mg": 6.6, "P": 37.2}}, "structure": {"cell": {"a": 16.018, "b": 4.337, "c": 6.852, "beta": 111.89}, "sites": [["Sr", "2a", 0, 0, 0], ["Sr", "4i", 0.1397, 0, 0.5598], ["Mg", "4i", 0.3249, 0, 0.0229], ["P", "4i", 0.207, 0, 0.1927], ["P", "4i", 0.4893, 0, 0.3266]], "relaxed_in": "r²SCAN", "starting_structure": "a calculated one from the Alexandria database"}, "ground_state": {"method": "r²SCAN", "program": "our DFT code", "energy_above_hull_meV_per_atom": 47, "magnetic_order": "none"}, "notes_on_the_results": {"notes": ["The remaining notes are on the crystal's structure and ground state.", "In r²SCAN, a gap as narrow as this crystal's is often half the real one, or less."]}, "run_times": {"this_property": ["Our DFT code, r²SCAN single point with Bader charges (9 atoms, 200 k-points): 27 s on 4 vCPUs (Intel Xeon)."]}}